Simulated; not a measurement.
{"formula": "PuBrCl3", "space_group": "Cmcm", "property": "Bader charges", "method": {"name": "r²SCAN+rVV10, with Bader's analysis of the density", "program": "our DFT code", "known_error": "In our tests on over 100 crystals, our DFT code's and VASP's mean charges of an element differed by 0.01 e in the median, and by about 0.3 e at most, in perchlorates, where our DFT code's match a calculation with all the electrons."}, "notes": ["Sites are numbered by element in the order of the structure's list, and are given only where an element's atoms differ by 0.05 e or more.", "A Bader charge is not an oxidation state: in a salt it's usually smaller, and in an alloy it also counts how the atoms share the space.", "Our own script averages the atoms' charges, and gives any maximum of the density on a bond between two like atoms of a non-metal or metalloid to those atoms.", "The values leave out spin–orbit coupling.", "The remaining notes are on the crystal's structure and ground state.", "A partly filled 5f shell has several states in r²SCAN, and a calculation can end in one that is up to 0.1 eV per atom above the lowest, with another gap and another ranking of the magnetic orders.", "r²SCAN puts the filled 5f levels of plutonium too high and the empty ones too low, so the real gap may be much wider than r²SCAN's, as it was by 1.5 to 2 eV in our tests of three dioxides.", "r²SCAN+rVV10 can choose the wrong magnetic order, or give one to a crystal that really has none."], "caution": "The crystal's structure or ground state is in some doubt; see the notes after the results.", "structure": {"cell": {"a": 8.157, "b": 8.854, "c": 8.325}, "sites": [["Pu", "4c", 0, 0.0051, 0.25], ["Br", "4c", 0, 0.7047, 0.25], ["Cl", "4c", 0, 0.2867, 0.25], ["Cl", "8e", 0.2076, 0, 0]], "relaxed_in": "r²SCAN+rVV10", "starting_structure": "a calculated one from the Alexandria database"}, "values": {"mean_charges_e": {"Pu": 2.19, "Br": -0.45, "Cl": -0.58}, "charges_of_unlike_sites_e": {"Cl1": -0.54, "Cl2": -0.6}, "mean_basin_volumes_Å3": {"Pu": 18.7, "Br": 38.1, "Cl": 31.2}}, "ground_state": {"method": "r²SCAN+rVV10", "program": "our DFT code", "energy_above_hull_meV_per_atom": 59, "magnetic_order": "ferromagnetic", "kind_of_order_is_decided_in_this_method": false}, "notes_on_the_results": {"notes": ["The remaining notes are on the crystal's structure and ground state.", "The crystal's relaxation began in space group P2_1/m with 10 atoms in the primitive cell, and ended within 0.03 Å of the higher symmetry of space group Cmcm.", "The ground state's moments on plutonium are the spins alone, without the orbital moments that spin–orbit coupling brings. The real moments on plutonium, and their order, may be quite different, or they may vanish.", "The magnetic order is undecided, since the lowest states are too close to rank with confidence.", "The gap depends on the order: in r²SCAN+rVV10 and on the same k-points, another state, with opposed spins and no net moment, has a gap that is 0.14 eV wider."]}, "run_times": {"this_property": ["Our DFT code, r²SCAN+rVV10 single point with Bader charges (10 atoms, 144 k-points, spin-polarised): 21 s on 16 vCPUs (AMD EPYC)."]}}